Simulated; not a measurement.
{"formula": "GaTe", "space_group": "C2/m", "property": "relaxed structure and ground state", "method": {"name": "r²SCAN+rVV10", "program": "dft", "spin_orbit_shift_from": {"band gap": "r²SCAN+rVV10+SOC", "formation energy": "r²SCAN+rVV10+SOC"}, "in_general": "The crystal is relaxed with density functional theory in a plane-wave PAW code, using r²SCAN+rVV10, with spin. That is r²SCAN, a meta-GGA functional, with the nonlocal rVV10 term for dispersion forces. DFT starts from a learned potential's guess (PET-MAD or PET-OMat) where that lies near the starting structure, and from the starting structure too where the guess goes far. A few collinear magnetic orders are tried wherever a moment survives, and the relaxation keeps the starting symmetry unless such an order lowers it. All this is at 0 K, for perfectly ordered crystals, without zero-point energy, spin–orbit coupling or a Hubbard U."}, "structure": {"cell": {"a": 17.595, "b": 4.084, "c": 10.542, "beta": 105.27}, "sites": [["Ga", "4i", 0.0629, 0, 0.0825], ["Ga", "4i", 0.2604, 0, 0.6987], ["Ga", "4i", 0.3623, 0, 0.5829], ["Te", "4i", 0.0409, 0, 0.3254], ["Te", "4i", 0.3395, 0, 0.3248], ["Te", "4i", 0.345, 0, 0.9481]], "relaxed_in": "r²SCAN+rVV10", "starting_structure": "a measured one from the Crystallography Open Database", "before_relaxation": {"space_group": "C2/m", "cell": {"a": 17.404, "b": 4.077, "c": 10.458, "beta": 104.44}, "sites": [["Ga", "4i", 0.0632, 0, 0.0827], ["Ga", "4i", 0.2589, 0, 0.6994], ["Ga", "4i", 0.3626, 0, 0.5809], ["Te", "4i", 0.0403, 0, 0.3274], ["Te", "4i", 0.3417, 0, 0.3223], ["Te", "4i", 0.3434, 0, 0.9487]]}}, "values": {"volume_Å3_per_atom": 30.45, "density_g_per_cm3": 5.38, "formation_energy_eV_per_atom": -0.416, "cohesive_energy_eV_per_atom": 3.18, "band_gap_eV": 1.31, "least_direct_gap_eV": 1.33, "formation_energy_with_spin_orbit_eV_per_atom": -0.409, "band_gap_with_spin_orbit_eV": 1.26, "magnetic_order": "none"}, "measured": ["Measured at an unlisted temperature: a = 17.404 Å, b = 4.077 Å, c = 10.458 Å and β = 104.44° (Julien-Pouzol et al., Acta Crystallographica B 35, 2848, 1979; COD 2107252). The relaxed volume is 1.7% larger. In the measured cell, the relaxed fractional coordinates put every atom within 0.06 Å of its measured place."], "notes_on_the_results": {"notes": ["Relaxed GaTe: space group C2/m, 12 atoms in the primitive cell, 30.45 Å³ per atom, 5.38 g/cm³", "Neighbours: Ga1 has 1 Ga at 2.43 Å and 3 Te (2 at 2.68 and 1 at 2.69 Å) [GaTe₃, with angles of 99 and 111°]. Ga2 has 1 Ga at 2.42 Å and 3 Te at 2.66 Å [GaTe₃, with angles of 100 and 106°]. Ga3 has 1 Ga at 2.42 Å and 3 Te (1 at 2.64 and 2 at 2.67 Å) [GaTe₃, with angles of 100 and 106°]. Te1 has 3 Ga (2 at 2.67 and 1 at 2.69 Å). Te2 has 3 Ga (1 at 2.64 and 2 at 2.66 Å). Te3 has 3 Ga (1 at 2.66 and 2 at 2.68 Å).", "The strongest bonds, judged by their lengths, form layers, and the shortest contact between those is Te–Te at 4.00 Å.", "DFT ends in this structure both from the starting structure and from a learned potential's guess.", "Formation energy: −0.416 eV per atom, from α-Ga (space group Cmce) and trigonal Te (space group P3_121).", "Magnetism: no moments survive from a start with parallel spins.", "Band gap (r²SCAN+rVV10): 1.31 eV, indirect, from the zone-boundary point k = (1, 0, −0.5) to a point near k = (0.95, 0, −0.29). At their nearest, the two edges' k-points lie 0.12 Å⁻¹ apart. The least direct gap is 1.33 eV, at a point near k = (1, 0, −0.37). Here k is in the reciprocal axes of the conventional cell.", "Band gap in r²SCAN+rVV10, with spin–orbit coupling: 1.26 eV, against 1.31 eV without it. With it the least direct gap is 1.28 eV.", "In r²SCAN+rVV10 the coupling raises the formation energy by 0.007 eV per atom, to −0.409."]}, "run_times": {"this_calculation": ["r²SCAN+rVV10 single point, 3 runs (12 atoms): from 43 s (25 k-points) to 2.7 min (36 k-points, spin-polarised) on 4 vCPUs (Intel Xeon), summing to 5.9 min.", "r²SCAN+rVV10 relaxation, 4 runs (12 atoms): from 50 s (25 k-points, 4 steps) to 1.9 min (36 k-points, 10 steps) on 16 vCPUs (Intel Xeon), summing to 5.3 min.", "r²SCAN+rVV10 single point with band energies, 2 runs (12 atoms, 36 k-points): 15 s (bands at 63 k-points) and 19 s (bands at 22 k-points) on 16 vCPUs (Intel Xeon).", "r²SCAN+rVV10 single point with band energies, 2 runs (12 atoms, 36 k-points): 32 s (bands at 18 k-points) and 55 s (bands at 11 k-points) on 4 vCPUs (Intel Xeon).", "r²SCAN+rVV10+SOC single point with band energies (12 atoms, 25 k-points, bands at 14 k-points): 57 s on 16 vCPUs (Intel Xeon).", "Together these used 2.3 vCPU-hours."]}}